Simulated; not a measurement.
{"formula": "C14H12CoF2O6", "space_group": "P2_1/c", "property": "one free layer's structure and bands, and the energy to peel it off the crystal", "method": {"name": "r²SCAN+rVV10, with HSE06 for the gap that is marked so", "program": "dft", "known_error": "Layers with moments or a Hubbard U are all but untested against measurement, and in our tests of r²SCAN+rVV10 on others its exfoliation energies lay within the wide scatter of measurements for three crystals and 35% under the one measurement for a fourth, the gaps of 11 monolayers were on average a fifth narrower than tunnelling spectra give on a substrate (which itself narrows them), and the ionisation energies of three dichalcogenides were within 0.15 eV of the usual values on a substrate, so that with the narrow gaps their affinities came out 0.4 to 0.6 eV too large, while wide-gap BN's ionisation energy was 1.5 eV too small. Those tests were all without HSE06."}, "notes": ["The layer's values leave out spin–orbit coupling.", "The free layer keeps the order of spins that it has within the crystal, and no other was tried.", "The shortest contact between the crystal's layers is H–F.", "The layer was relaxed with about 14 Å of vacuum between its images, keeping its symmetry, and wasn't tested for distortions or unstable vibrations. Its cell is converged to about 0.3% by its stress, with any steps made between relaxations in fixed cells.", "The space group and the ground state are the bulk crystal's, as are the sizes of the errors in the later notes, though their warnings about the method hold for the layer too.", "The remaining notes are on the crystal's structure and ground state.", "Without a U, the gap in r²SCAN+rVV10 of a compound with moments on an open d shell can be several times too narrow.", "r²SCAN+rVV10 can choose the wrong magnetic order, or give one to a crystal that really has none."], "caution": "Some of these results are doubtful; see the notes after them.", "values": {"exfoliation_energy_meV_per_Å2": 12.9, "exfoliation_energy_meV_per_atom": 9, "layer_band_gap_eV": 1.76, "layer_gap_is_direct": true, "layer_valence_top_at": "Γ", "layer_conduction_bottom_at": "Γ", "layer_band_gap_hse06_eV": 4.25, "layer_ionisation_energy_eV": 5.33, "layer_electron_affinity_eV": 3.57, "layer_magnetic_order": "ferromagnetic", "layer_net_moment_μB_per_formula_unit": 3.0, "layer_thickness_between_outermost_nuclei_Å": 14.32, "layer_strain_when_freed_percent": {"least": -1.6, "greatest": 0.4}, "layer_spacing_in_the_crystal_Å": 14.46, "shortest_contact_between_layers_Å": 2.39}, "structure": {"free_layer": {"layer_group_in_its_standard_setting": "p2_1/b11", "cell": {"a": 6.605, "b": 6.986, "gamma": 90.0}, "columns": ["element", "x", "y", "height_Å", "moment_within_its_sphere_μB"], "atoms": [["Co", 0.0, 0.0, 0.0, 2.59], ["Co", 0.5, 0.5, 0.0, 2.59], ["H", 0.0903, 0.6694, -6.265, 0.0], ["H", 0.4097, 0.1694, -6.265, 0.0], ["H", 0.7186, 0.6168, -5.31, 0.0], ["H", 0.7814, 0.1168, -5.31, 0.0], ["H", 0.0143, 0.745, -3.853, 0.0], ["H", 0.4857, 0.245, -3.853, 0.0], ["H", 0.643, 0.6855, -2.907, 0.0], ["H", 0.857, 0.1855, -2.907, 0.0], ["H", 0.6346, 0.9063, -1.064, 0.0], ["H", 0.8654, 0.4063, -1.064, 0.0], ["H", 0.6475, 0.1107, -0.431, 0.0], ["H", 0.8525, 0.6107, -0.431, 0.0], ["H", 0.1475, 0.3893, 0.431, 0.0], ["H", 0.3525, 0.8893, 0.431, 0.0], ["H", 0.1346, 0.5937, 1.064, 0.0], ["H", 0.3654, 0.0937, 1.064, 0.0], ["H", 0.143, 0.8145, 2.907, 0.0], ["H", 0.357, 0.3145, 2.907, 0.0], ["H", 0.5143, 0.755, 3.853, 0.0], ["H", 0.9857, 0.255, 3.853, 0.0], ["H", 0.2186, 0.8832, 5.31, 0.0], ["H", 0.2814, 0.3832, 5.31, 0.0], ["H", 0.5903, 0.8306, 6.265, 0.0], ["H", 0.9097, 0.3306, 6.265, 0.0], ["C", 0.0927, 0.1425, -5.879, 0.0], ["C", 0.4073, 0.6425, -5.879, 0.0], ["C", 0.208, 0.6753, -5.513, 0.0], ["C", 0.292, 0.1753, -5.513, 0.0], ["C", 0.566, 0.647, -4.973, 0.0], ["C", 0.934, 0.147, -4.973, 0.0], ["C", 0.1674, 0.7162, -4.184, 0.0], ["C", 0.3326, 0.2162, -4.184, 0.0], ["C", 0.5229, 0.6862, -3.644, 0.0], ["C", 0.9771, 0.1862, -3.644, 0.0], ["C", 0.1763, 0.2226, -3.245, 0.0], ["C", 0.3237, 0.7226, -3.245, 0.0], ["C", 0.2224, 0.2718, -1.837, 0.0], ["C", 0.2776, 0.7718, -1.837, 0.0], ["C", 0.7224, 0.2282, 1.837, 0.0], ["C", 0.7776, 0.7282, 1.837, 0.0], ["C", 0.6763, 0.2774, 3.245, 0.0], ["C", 0.8237, 0.7774, 3.245, 0.0], ["C", 0.0229, 0.8138, 3.644, 0.0], ["C", 0.4771, 0.3138, 3.644, 0.0], ["C", 0.6674, 0.7838, 4.184, 0.0], ["C", 0.8326, 0.2838, 4.184, 0.0], ["C", 0.066, 0.853, 4.973, 0.0], ["C", 0.434, 0.353, 4.973, 0.0], ["C", 0.708, 0.8247, 5.513, 0.0], ["C", 0.792, 0.3247, 5.513, 0.0], ["C", 0.5927, 0.3575, 5.879, 0.0], ["C", 0.9073, 0.8575, 5.879, 0.0], ["O", 0.104, 0.831, -1.548, 0.04], ["O", 0.396, 0.331, -1.548, 0.04], ["O", 0.0798, 0.2552, -0.963, 0.02], ["O", 0.4202, 0.7552, -0.963, 0.02], ["O", 0.7245, 0.0168, -0.962, 0.02], ["O", 0.7755, 0.5168, -0.962, 0.02], ["O", 0.2245, 0.4832, 0.962, 0.02], ["O", 0.2755, 0.9832, 0.962, 0.02], ["O", 0.5798, 0.2448, 0.963, 0.02], ["O", 0.9202, 0.7448, 0.963, 0.02], ["O", 0.604, 0.669, 1.548, 0.04], ["O", 0.896, 0.169, 1.548, 0.04], ["F", 0.0518, 0.1017, -7.162, 0.0], ["F", 0.4482, 0.6017, -7.162, 0.0], ["F", 0.5518, 0.3983, 7.162, 0.0], ["F", 0.9482, 0.8983, 7.162, 0.0]], "relaxed_in": "r²SCAN+rVV10"}, "bulk_crystal": {"cell": {"a": 14.694, "b": 6.581, "c": 7.099, "beta": 100.21}, "sites": [["Co", "2a", 0, 0, 0], ["H", "4e", 0.0307, 0.1444, 0.401], ["H", "4e", 0.0737, 0.1312, 0.6192], ["H", "4e", 0.2071, 0.1212, 0.9128], ["H", "4e", 0.252, 0.0198, 0.392], ["H", "4e", 0.3717, 0.1694, 0.0774], ["H", "4e", 0.4158, 0.5285, 0.0645], ["C", "4e", 0.1251, 0.7327, 0.2856], ["C", "4e", 0.2208, 0.7022, 0.3894], ["C", "4e", 0.2536, 0.5072, 0.442], ["C", "4e", 0.2789, 0.63, 0.933], ["C", "4e", 0.3441, 0.4793, 0.5339], ["C", "4e", 0.3692, 0.6553, 0.0272], ["C", "4e", 0.3996, 0.6495, 0.5742], ["O", "4e", 0.0662, 0.2216, 0.5081], ["O", "4e", 0.0681, 0.5828, 0.2737], ["O", "4e", 0.1037, 0.5972, 0.7116], ["F", "4e", 0.4874, 0.6241, 0.6666]], "relaxed_in": "r²SCAN+rVV10", "starting_structure": "a measured one from the Crystallography Open Database"}}, "ground_state": {"method": "r²SCAN+rVV10", "program": "dft", "energy_above_hull_meV_per_atom": 206, "magnetic_order": "ferromagnetic", "kind_of_order_is_decided_in_this_method": false}, "notes_on_the_results": {"notes": ["The layer changes its shape when it's freed, with atoms moving by up to 0.8 Å.", "Where the edges lie is less sure than the gap, since other valleys may come close.", "In HSE06, by the DFT code, at the same positions and without spin–orbit coupling, the layer's gap is 4.25 eV. The crystal's gap in HSE06 is 4.25 eV.", "The remaining notes are on the crystal's structure and ground state.", "The magnetic order is undecided, since the lowest states are too close to rank with confidence."]}, "run_times": {"this_property": ["r²SCAN+rVV10 single point, 16 runs (70 atoms, spin-polarised): from 37 s to 58 s (both of those: 32 k-points) on 16 vCPUs (AMD EPYC), summing to 13 min.", "r²SCAN+rVV10 relaxation in a fixed cell, 8 runs (70 atoms, spin-polarised): from 71 s (16 k-points, cell with vacuum, 5 steps) to 2.5 min (32 k-points, 14 steps) on 16 vCPUs (AMD EPYC), summing to 15 min.", "r²SCAN+rVV10 single point with band energies, 2 runs (70 atoms, 16 k-points, spin-polarised, cell with vacuum): 61 s (bands at 10 k-points) and 84 s (bands at 42 k-points) on 16 vCPUs (AMD EPYC).", "HSE06 single point with band energies, 2 runs (70 atoms, bands at 1 k-point, spin-polarised): 71 s (12 k-points) and 1.7 min (9 k-points, cell with vacuum) on 32 vCPUs (AMD EPYC).", "Together these used 9.5 vCPU-hours."]}}